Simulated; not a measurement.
{"formula": "RhAu5", "space_group": "Cm", "property": "relaxed structure and formation energy", "method": {"name": "r²SCAN", "program": "dft", "known_error": "On alloys and other crystals with few anions or none in our tests, it missed measured formation enthalpies by 0.05 eV per atom and volumes by 1.5% on average. Its competing phases and elements may have used any of our builds. Put on one zero, their energies agreed within 0.13 meV per atom in nine of ten, but about one magnetic run in fifty ended in another state."}, "notes": ["A learned potential took the relaxation's first steps, and DFT finished it. No distortion of lower symmetry was looked for, except any that an order of spins or orbitals brings, so the crystal may be unstable against one.", "The values with spin–orbit coupling rest on a further run, with no atom moved and the spins started along c. All the others leave it out.", "The hull is built from a list of measured and predicted phases of these elements, in the same method. Most of those were relaxed by a learned potential and then loosely by DFT, which in a few left the potential's cell as it was.", "In our tests the cohesive energies of 22 transition metals missed by 0.4 eV per atom on average, and a compound carries its elements' errors in proportion.", "The states at the Fermi level are averaged over about 0.1 eV.", "A label such as Au1 counts that element's sites, in the structure's order.", "The formation energy is relative to fcc Rh and fcc Au.", "Our list of phases has no other structure of this formula, so none was compared.", "The magnetic orders were compared without spin–orbit coupling, which is strong on Rh, and can change which is lowest.", "r²SCAN can give a metal moments that are too large, or that the real one lacks, and can choose the wrong order."], "caution": "Some of these results are doubtful; see the notes after them.", "values": {"formation_energy_eV_per_atom": 0.089, "energy_above_hull_meV_per_atom": 89, "cohesive_energy_eV_per_atom": 3.67, "band_gap_eV": 0.0, "states_at_fermi_level_per_eV_per_atom": 0.44, "unenhanced_sommerfeld_coefficient_mJ_per_K2_per_mol_of_atoms": 1.04, "density_g_per_cm3": 17.74, "volume_Å3_per_atom": 16.97, "magnetic_order": "antiferromagnetic", "kind_of_order_is_decided_in_this_method": false, "net_moment_μB_per_formula_unit": 0.0, "formation_energy_with_spin_orbit_eV_per_atom": 0.079, "band_gap_with_spin_orbit_eV": 0.0, "states_at_fermi_level_with_spin_orbit_per_eV_per_atom": 0.47, "dimensions_of_bonding": 3, "is_polar": true, "nearest_neighbours_Å": {"Au–Au": 2.82, "Rh–Au": 2.82}, "neighbours": {"Rh": "10 Au at 2.82 to 3.03 Å and 2 Rh at 2.82 Å [anticuboctahedron]", "Au1": "11 Au at 2.82 to 3.00 Å and 1 Rh at 2.91 Å [anticuboctahedron]", "Au2": "2 Rh at 2.82 Å and 10 Au at 2.82 to 3.04 Å [anticuboctahedron]", "Au3": "10 Au at 2.82 to 3.04 Å and 2 Rh at 2.84 Å [anticuboctahedron]", "Au4": "10 Au at 2.82 to 2.97 Å and 2 Rh at 2.84 Å [anticuboctahedron]", "Au5": "9 Au at 2.82 to 2.93 Å and 3 Rh (2 at 2.87 and 1 at 3.03 Å) [anticuboctahedron]"}, "lowest_mixture_of_other_formulas": [{"formula": "Au", "share_of_atoms": 0.833}, {"formula": "Rh", "share_of_atoms": 0.167}], "energy_above_that_mixture_meV_per_atom": 89}, "structure": {"cell": {"a": 10.943, "b": 2.822, "c": 6.888, "beta": 106.81}, "sites": [["Rh", "2a", 0, 0, 0], ["Au", "2a", 0.0526, 0, 0.6091], ["Au", "2a", 0.3359, 0, 0.6737], ["Au", "2a", 0.3903, 0, 0.2658], ["Au", "2a", 0.6657, 0, 0.3296], ["Au", "2a", 0.7152, 0, 0.9423]], "relaxed_in": "r²SCAN", "before_relaxation": {"source": "a calculated one from the Alexandria database", "space_group": "Cm", "cell": {"a": 11.003, "b": 2.855, "c": 6.952, "beta": 106.42}, "sites": [["Rh", "2a", 0, 0, 0], ["Au", "2a", 0.0547, 0, 0.6121], ["Au", "2a", 0.336, 0, 0.6735], ["Au", "2a", 0.3918, 0, 0.2694], ["Au", "2a", 0.6656, 0, 0.3288], ["Au", "2a", 0.7176, 0, 0.9448]]}}, "notes_on_the_results": {"notes": ["The magnetic order is undecided, since the lowest states are too close to rank with confidence."]}, "run_times": {"relaxation_and_ground_state": ["The learned potential PET-MAD, first guess at the structure, which DFT may not use (6 atoms): 19 s on 4 vCPUs (AMD EPYC).", "r²SCAN single point, 14 runs: from 14 s (6 atoms, 375 k-points, light settings) to 3.4 min (24 atoms, 108 k-points, spin-polarised, light settings) on 4 vCPUs, summing to 16 min.", "r²SCAN single point (24 atoms, 250 k-points, spin-polarised): 6 s on one H100 GPU.", "r²SCAN single point (12 atoms, 500 k-points, spin-polarised): 53 s on 16 vCPUs (AMD EPYC).", "r²SCAN relaxation, 2 runs (6 atoms, spin-polarised): 1.8 min (432 k-points, 6 steps) and 2.5 min (972 k-points, 4 steps) on 4 vCPUs (Intel Xeon 6975P-C).", "r²SCAN relaxation (12 atoms, 500 k-points, spin-polarised, 4 steps): 43 s on 16 vCPUs (AMD EPYC).", "r²SCAN single point, 4 runs (spin-polarised, light settings): from 3.7 min (12 atoms, 200 k-points) to 65 min (24 atoms, 100 k-points) on 4 vCPUs, summing to 1.8 h.", "r²SCAN single point with band energies (24 atoms, 250 k-points, bands at 177 k-points, spin-polarised): 12 s on one H100 GPU.", "r²SCAN single point with density of states (24 atoms, 60 k-points, 480-point k-mesh for the density of states, spin-polarised): 1.9 min on 16 vCPUs (AMD EPYC).", "r²SCAN+SOC single point with density of states (24 atoms, 60 k-points, 480-point k-mesh for the density of states): 17 s on one H100 GPU.", "Together these used 9.7 vCPU-hours and 36 s of an H100."]}}